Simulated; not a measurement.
{"property": "hyperfine couplings of a paramagnetic defect, as ESR and ENDOR would see them", "host": "bixbyite In₂O₃", "formula": "In2O3", "defect": "Ge on a site of In next to Mg on a site of In", "symbol": "Ge_In–Mg_In", "charge": 1, "spin_S": "1/2", "lies_on": "site 1 of In's 2 kinds (6 O at a mean 2.18 Å in the crystal) and site 2 of In's 2 kinds (6 O at a mean 2.19 Å in the crystal)", "method": "Every coupling is calculated by DFT, and not measured, in the plane-wave PAW program VASP 6.6.1 (a patched build), with the tensors as in Szász, Hornos, Marsman and Gali (Phys. Rev. B 88, 075202). Each is under its method's name: the screened hybrid HSE06; DD-PBE0, an unscreened hybrid with a share of 1/ε∞ = 0.232 of exact exchange (with ε∞ from r²SCAN in our DFT code); the meta-GGA r²SCAN; or the GGA PBEsol. With less exact exchange a trapped carrier tends to spread further. The cell has 160 sites, on r²SCAN's lattice from our DFT code, with the Γ point alone, a cutoff of 405 eV and the PAW files Ge_d_GW, In_d, Mg_pv and O. The starting structure and the spin came from an earlier search over sites, shapes and spins, in r²SCAN and HSE06 in our DFT code. HSE06 relaxed it at that spin, aiming at forces under 0.05 eV/Å. Each method was then made self-consistent at that one structure and spin, from HSE06's orbitals. The contact term includes VASP's perturbative term for the core's polarisation at O, which VASP finds with a GGA's potential in every method. It leaves out the frozen core's polarisation at Ge, In and Mg. The calculation is scalar-relativistic, with no spin–orbit coupling, and so has no g shift and no orbital term. It has no vibrations either. Nuclear spins, moments and abundances are from EasySpin's table, after Stone (IAEA INDC(NDS)-0658 and 0650).", "lab_check": "For nuclei other than transition-metal guests' own, the method passed its check against 73 measured couplings of 45 centres: HSE06's median error in a coupling's size was 7%, with 65 within 30%. DD-PBE0's was 7%, r²SCAN's 10% and PBEsol's 19%. HSE06's median error in 16 measured quadrupole couplings' sizes was 8%, and 58 of 71 centres had the point group of their source's model. Signs weren't checked, and many of the measured values were read from abstracts or from others' tables. Another 8 measured centres have no finished calculation.", "known_error": "In tests in HSE06 on a few centres, the largest coupling of the atom with the most spin changed by up to 7% in a cell twice as large (5 centres, in SiC, AlN, Si₃N₄ and HfO₂), by up to 3% with a higher cutoff and finer grids (9 centres), and by under 1% when relaxed further (10). In the first two of those tests, weaker couplings changed by up to 11% and 6%. All of those were at the Γ point. For five more centres in smaller cells of InGaZnO₄, In₂O₃ and ZnO, three of them at a mean-value point, the higher cutoff and finer grids changed none by over 4%. In narrower gaps the spin reaches further, and the errors are larger: for Se⁺ in Si, in PBEsol, 512 sites on a mesh changed the nearest Si's coupling by about 20%, and a weaker one by over a factor of two. Each PAW file was tested on a few small radicals or free ions, against all-electron X2C in PySCF in the same functional, with the coupling's operator by our own code. Each isotope below has VASP's error in a for the worst test with s-like spin, and for the worst with pure p or d spin, whose a comes from polarisation alone, where there was such a test. Those errors are percentages of the all-electron HSE06 value, and a positive one lies on the side away from zero. With p or d spin, much of r²SCAN's and PBEsol's difference from HSE06 in a is this error in the core's treatment, so b and the atoms' spins compare the functionals more fairly. The field gradients weren't tested in that way. Quadrupole couplings of B, Zn, Ga, Ge and In may be somewhat off. Searching 61 defects again, with three times the random moves, found a lower state at 7 of their 183 stable charges (4%).", "definitions": "Couplings are for H = S·A·I, with the state's whole spin S, and include the sign of the isotope's magnetic moment. The isotropic part a is the contact term. The axial part b is half of the dipolar principal value of largest size, so an axial tensor has a + 2b along its axis and a − b across it. At g = 2, 28.0 MHz splits a line by 1 mT. Vzz is the electric field gradient's principal value of largest size, and η is |Vxx − Vyy|/|Vzz|. In the methods other than HSE06, b and Vzz are from the principal values whose axes lie nearest to HSE06's. An atom's spin is the net spin, in electrons, of all the space that is nearer to it than to any other atom, so a vacancy's is shared among its neighbours. The parts by angular momentum are those within its PAW sphere, which misses much of a diffuse orbital and can take in some of a neighbour's. Places are in Å from the defect's middle. They and the axes are in the Cartesian frame of the primitive cell below. A small v is a vacancy.", "notes": ["The search met a lower state, at this charge or another, in which the host had rearranged further or another defect had formed. That state wasn't taken as a start."], "structure_in_HSE06": {"in_words": "One Ge lies on a 6-fold site of In, with 6 O at 1.91 to 1.98 Å. One Mg lies on a 6-fold site of In, with 6 O at 2.09 to 2.28 Å. Those two atoms are 3.20 Å apart.", "atoms_as_element_x_y_z_spin": ["Ge -1.02 0.02 1.23 0.00", "Mg 1.02 -0.02 -1.23 -0.01", "O 0.21 1.26 0.47 0.00", "O -0.24 -1.25 0.00 0.00", "O -2.30 0.80 -0.03 0.00", "O 0.21 -0.78 2.53 0.00", "O -2.31 -1.24 2.05 0.00", "O -1.84 1.29 2.51 0.00", "O 2.65 -0.89 -0.26 0.14", "O 0.03 1.41 -2.42 0.03", "O 2.75 0.81 -2.13 0.77", "O 0.37 -1.33 -2.79 0.00"]}, "spin_on_all_atoms_by_element": {"HSE06": {"Ge": 0.0, "In": -0.02, "Mg": -0.01, "O": 1.03}, "DD-PBE0": {"Ge": 0.0, "In": -0.02, "Mg": -0.01, "O": 1.03}, "r²SCAN": {"Ge": 0.0, "In": -0.02, "Mg": -0.01, "O": 1.03}, "PBEsol": {"Ge": 0.0, "In": -0.01, "Mg": -0.01, "O": 1.02}}, "isotopes": {"²⁵Mg": {"I": "5/2", "γ/2π_MHz/T": -2.608, "Q_barn": 0.199, "natural_abundance_percent": 10.0, "tests_on_radicals": {"with s-like spin": {"all_electron_a_in_HSE06_MHz": -177, "VASP's_error_percent": {"HSE06": 0, "r²SCAN": -6, "PBEsol": 0}}, "VASP's_error_in_b_in_HSE06_percent": 1}}, "⁷³Ge": {"I": "9/2", "γ/2π_MHz/T": -1.49, "Q_barn": -0.19, "natural_abundance_percent": 7.73, "tests_on_radicals": {"with s-like spin": {"all_electron_a_in_HSE06_MHz": -209, "VASP's_error_percent": {"HSE06": -3, "r²SCAN": -4, "PBEsol": 0}}, "with pure p spin": {"all_electron_a_in_HSE06_MHz": -60.2, "VASP's_error_percent": {"HSE06": -12, "r²SCAN": -18, "PBEsol": 1}}, "VASP's_error_in_b_in_HSE06_percent": -1}}, "¹⁷O": {"I": "5/2", "γ/2π_MHz/T": -5.774, "Q_barn": -0.0256, "natural_abundance_percent": 0.038, "tests_on_radicals": {"with s-like spin": {"all_electron_a_in_HSE06_MHz": -275, "VASP's_error_percent": {"HSE06": 3, "r²SCAN": 15, "PBEsol": 6}}, "with pure p spin": {"all_electron_a_in_HSE06_MHz": -58.8, "VASP's_error_percent": {"HSE06": 5, "r²SCAN": 69, "PBEsol": 19}}, "VASP's_error_in_b_in_HSE06_percent": 2}}, "¹¹⁵In": {"I": "9/2", "γ/2π_MHz/T": 9.386, "Q_barn": 0.77, "natural_abundance_percent": 95.71, "tests_on_radicals": {"with s-like spin": {"all_electron_a_in_HSE06_MHz": 3007, "VASP's_error_percent": {"HSE06": -3, "r²SCAN": 0, "PBEsol": 1}}, "with pure p spin": {"all_electron_a_in_HSE06_MHz": -489, "VASP's_error_percent": {"HSE06": -3, "r²SCAN": 2, "PBEsol": -2}}, "VASP's_error_in_b_in_HSE06_percent": 0}}}, "about_the_shells": "No symmetry was imposed on the runs. The approximate point group has those of the crystal's operations that keep the nearby atoms within 0.07 Å (0.2 Å in a flexible network, if its bonds match), and the main spins and their couplings within 15%, in HSE06 or on a mesh if one was run. Spins and tensors are averaged over it, since the supercell and its k-point often have less symmetry than the defect. Where they split like nuclei by more than that, the group found is too low. A shell is the nuclei of one element that lie about as far from the defect's middle and whose principal values match within about 5% of the largest, by symmetry or by chance. Its values are their mean, and its place, neighbours and axis are those of one of them. Only the defect's own atoms, those with the most spin and the most strongly coupled are given, and none that lies nearly as close to the defect's image in the next cell. The values are for one frozen structure, whose spin can be gathered on fewer atoms than ESR finds. A real centre that hops or tunnels between like distortions shows their average, and one on another of the host's sites may differ.", "approximate_point_group": "C1", "shells": [{"nucleus": "²⁵Mg", "count": 1, "role": "the defect's own", "place_Å": "1.02 -0.02 -1.23", "from_the_nearest_atom_with_the_most_spin_Å": 2.12, "neighbours": "6 O at 2.09 to 2.28 Å", "spin_on_each_atom": {"HSE06": -0.008, "DD-PBE0": -0.007, "r²SCAN": -0.007, "PBEsol": -0.005}, "spin_in_its_sphere_in_HSE06": {"s": -0.002, "p": -0.001, "d": -0.001}, "isotropic_a_MHz": {"HSE06": 3.77, "DD-PBE0": 3.73, "r²SCAN": 3.42, "PBEsol": 3.01}, "axial_b_MHz": {"HSE06": -0.24, "DD-PBE0": -0.23, "r²SCAN": -0.17, "PBEsol": -0.13}, "principal_values_in_HSE06_MHz": [4.05, 3.95, 3.29], "axis_of_b_in_HSE06": "0.72 0.46 -0.52", "quadrupole_coupling_eQVzz/h_MHz": {"HSE06": 5.88, "DD-PBE0": 5.84, "r²SCAN": 5.78, "PBEsol": 5.75}, "η_in_HSE06": 0.89}, {"nucleus": "⁷³Ge", "count": 1, "role": "the defect's own", "place_Å": "-1.02 0.02 1.23", "from_the_nearest_atom_with_the_most_spin_Å": 5.12, "neighbours": "6 O at 1.91 to 1.98 Å", "spin_on_each_atom": {"HSE06": 0.0, "DD-PBE0": 0.0, "r²SCAN": 0.0, "PBEsol": 0.0}, "isotropic_a_MHz": {"HSE06": 0.21, "DD-PBE0": 0.21, "r²SCAN": 0.32, "PBEsol": 0.35}, "axial_b_MHz": {"HSE06": -0.02, "DD-PBE0": -0.02, "r²SCAN": -0.02, "PBEsol": -0.02}, "principal_values_in_HSE06_MHz": [0.25, 0.23, 0.17], "quadrupole_coupling_eQVzz/h_MHz": {"HSE06": -11.9, "DD-PBE0": -11.8, "r²SCAN": -11.0, "PBEsol": -10.8}, "η_in_HSE06": 0.46}, {"nucleus": "¹⁷O", "count": 1, "role": "the one with the most spin in HSE06", "place_Å": "2.75 0.81 -2.13", "neighbours": "1 Mg at 2.12 Å and 2 In at 2.29 to 2.32 Å", "spin_on_each_atom": {"HSE06": 0.773, "DD-PBE0": 0.764, "r²SCAN": 0.673, "PBEsol": 0.552}, "spin_in_its_sphere_in_HSE06": {"s": 0.012, "p": 0.627}, "isotropic_a_MHz": {"HSE06": -49.2, "DD-PBE0": -47.4, "r²SCAN": -86.7, "PBEsol": -27.1}, "core's_part_of_a_in_HSE06_MHz": 99.5, "axial_b_MHz": {"HSE06": -115, "DD-PBE0": -114, "r²SCAN": -101, "PBEsol": -80.8}, "principal_values_in_HSE06_MHz": [-279, 66.6, 64.5], "axis_of_b_in_HSE06": "-0.35 0.67 -0.66", "quadrupole_coupling_eQVzz/h_MHz": {"HSE06": -13.2, "DD-PBE0": -13.1, "r²SCAN": -11.2, "PBEsol": -8.54}, "η_in_HSE06": 0.1}, {"nucleus": "¹¹⁵In", "count": 1, "place_Å": "1.42 2.24 -3.85", "from_the_nearest_atom_with_the_most_spin_Å": 2.6, "neighbours": "5 O at 2.09 to 2.19 Å", "spin_on_each_atom": {"HSE06": -0.004, "DD-PBE0": -0.003, "r²SCAN": -0.004, "PBEsol": 0.0}, "spin_in_its_sphere_in_HSE06": {"s": -0.007, "p": -0.006, "d": 0.006}, "isotropic_a_MHz": {"HSE06": -187, "DD-PBE0": -183, "r²SCAN": -182, "PBEsol": -117}, "axial_b_MHz": {"HSE06": 1.42, "DD-PBE0": 1.4, "r²SCAN": 1.01, "PBEsol": 1.45}, "principal_values_in_HSE06_MHz": [-190, -188, -185], "axis_of_b_in_HSE06": "-0.38 0.88 -0.28", "quadrupole_coupling_eQVzz/h_MHz": {"HSE06": -137, "DD-PBE0": -137, "r²SCAN": -129, "PBEsol": -127}, "η_in_HSE06": 0.36}, {"nucleus": "¹⁷O", "count": 1, "place_Å": "2.65 -0.89 -0.26", "from_the_nearest_atom_with_the_most_spin_Å": 2.53, "neighbours": "1 Mg at 2.09 Å and 3 In at 2.21 to 2.23 Å", "spin_on_each_atom": {"HSE06": 0.145, "DD-PBE0": 0.15, "r²SCAN": 0.189, "PBEsol": 0.212}, "spin_in_its_sphere_in_HSE06": {"s": 0.005, "p": 0.131}, "isotropic_a_MHz": {"HSE06": -30.2, "DD-PBE0": -29.4, "r²SCAN": -38.7, "PBEsol": -19.7}, "core's_part_of_a_in_HSE06_MHz": 21.3, "axial_b_MHz": {"HSE06": -24.5, "DD-PBE0": -25.3, "r²SCAN": -31.1, "PBEsol": -33.1}, "principal_values_in_HSE06_MHz": [-79.2, -5.86, -5.54], "axis_of_b_in_HSE06": "-0.13 -0.67 0.73", "quadrupole_coupling_eQVzz/h_MHz": {"HSE06": -1.82, "DD-PBE0": -1.92, "r²SCAN": -2.59, "PBEsol": -3.05}, "η_in_HSE06": 0.58}, {"nucleus": "¹¹⁵In", "count": 1, "place_Å": "4.10 2.57 -1.58", "from_the_nearest_atom_with_the_most_spin_Å": 2.29, "neighbours": "6 O at 2.11 to 2.29 Å", "spin_on_each_atom": {"HSE06": -0.006, "DD-PBE0": -0.005, "r²SCAN": -0.005, "PBEsol": -0.005}, "spin_in_its_sphere_in_HSE06": {"s": -0.003, "p": -0.005, "d": -0.001}, "isotropic_a_MHz": {"HSE06": -63.3, "DD-PBE0": -62.3, "r²SCAN": -63.8, "PBEsol": -64.7}, "axial_b_MHz": {"HSE06": -2.35, "DD-PBE0": -2.3, "r²SCAN": -2.35, "PBEsol": -1.96}, "principal_values_in_HSE06_MHz": [-68.0, -61.7, -60.2], "axis_of_b_in_HSE06": "0.75 0.60 0.29", "quadrupole_coupling_eQVzz/h_MHz": {"HSE06": 181, "DD-PBE0": 180, "r²SCAN": 163, "PBEsol": 152}, "η_in_HSE06": 0.54}, {"nucleus": "¹¹⁵In", "count": 1, "place_Å": "1.46 -2.10 1.18", "from_the_nearest_atom_with_the_most_spin_Å": 4.59, "neighbours": "6 O at 2.14 to 2.27 Å", "spin_on_each_atom": {"HSE06": 0.001, "DD-PBE0": 0.001, "r²SCAN": 0.002, "PBEsol": 0.004}, "spin_in_its_sphere_in_HSE06": {"s": -0.002, "p": 0.001, "d": 0.003}, "isotropic_a_MHz": {"HSE06": -63.6, "DD-PBE0": -63.3, "r²SCAN": -87.5, "PBEsol": -75.3}, "axial_b_MHz": {"HSE06": 3.66, "DD-PBE0": 3.87, "r²SCAN": 4.65, "PBEsol": 5.67}, "principal_values_in_HSE06_MHz": [-67.6, -67.0, -56.3], "axis_of_b_in_HSE06": "-0.50 -0.60 0.63", "quadrupole_coupling_eQVzz/h_MHz": {"HSE06": 109, "DD-PBE0": 108, "r²SCAN": 101, "PBEsol": 102}, "η_in_HSE06": 0.68}, {"nucleus": "¹¹⁵In", "count": 1, "place_Å": "4.08 -0.02 -3.83", "from_the_nearest_atom_with_the_most_spin_Å": 2.32, "neighbours": "6 O at 2.16 to 2.32 Å", "spin_on_each_atom": {"HSE06": -0.005, "DD-PBE0": -0.005, "r²SCAN": -0.005, "PBEsol": -0.004}, "spin_in_its_sphere_in_HSE06": {"s": -0.002, "p": -0.004, "d": -0.001}, "isotropic_a_MHz": {"HSE06": -55.5, "DD-PBE0": -54.5, "r²SCAN": -57.2, "PBEsol": -61.6}, "axial_b_MHz": {"HSE06": -2.1, "DD-PBE0": -2.05, "r²SCAN": -2.06, "PBEsol": -1.74}, "principal_values_in_HSE06_MHz": [-59.7, -54.1, -52.7], "axis_of_b_in_HSE06": "-0.66 0.27 0.70", "quadrupole_coupling_eQVzz/h_MHz": {"HSE06": 177, "DD-PBE0": 176, "r²SCAN": 162, "PBEsol": 158}, "η_in_HSE06": 0.49}], "agreement_between_methods": {"about": "Each is against HSE06. The overlap is 1 − Σ|s − s′|/Σ(|s| + |s′|) over all atoms, and is 1 where their spins are the same. The counts and the mean are over the shells above that have a principal value of 5 MHz or more in HSE06, and the mean is of the changes' sizes, in the principal value whose axis lies nearest to that of HSE06's largest. DD-PBE0 has nearly HSE06's share of exact exchange in this host, so their agreement is little test.", "DD-PBE0": {"overlap_of_the_atoms'_spins": 0.99, "shells_with_the_same_sign_of_a": "6 of 6", "same_strongest_shell": true, "mean_change_in_the_largest_principal_value_percent": 1}, "r²SCAN": {"overlap_of_the_atoms'_spins": 0.9, "shells_with_the_same_sign_of_a": "6 of 6", "same_strongest_shell": true, "mean_change_in_the_largest_principal_value_percent": 12}, "PBEsol": {"overlap_of_the_atoms'_spins": 0.79, "shells_with_the_same_sign_of_a": "6 of 6", "same_strongest_shell": true, "mean_change_in_the_largest_principal_value_percent": 18}}, "host_crystal": {"space_group": "Ia-3", "primitive_cell_Å": ["5.0785 5.0785 5.0785", "5.0785 -5.0785 -5.0785", "-5.0785 5.0785 -5.0785"], "supercell_matrix": [[-1, 1, 0], [-1, -1, -2], [-1, -2, -1]], "nearest_image_Å": 14.4}, "run_times": ["a rough start in PBEsol or PBEsol+U, an HSE06 relaxation, and the couplings in HSE06 and then in the three other methods, in VASP (160 atoms): 4,420 s on 32 vCPUs (Intel Xeon)."]}